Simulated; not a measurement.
{"formula": "La3CuSn3", "space_group": "C2/m", "property": "Mössbauer parameters", "of": {"nucleus": "119Sn"}, "method": {"name": "r²SCAN", "program": "dft", "known_error": "In our tests its isomer shifts missed 27 measured ones by 0.12 mm/s on average, and its splittings were typically a quarter off, and too large for tin(II)."}, "notes": ["The parameters are for atoms at rest. Velocities are for the γ ray of 23.87 keV. The splitting has the sign of eQVzz, for the excited level's tabulated quadrupole moment Q of −132 mb (Stone, IAEA, INDC(NDS)-0833, 2021). A site's number counts its element's sites in the structure's order.", "The isomer shift is against CaSnO₃ or SnO₂, from the density at the nucleus by a straight line that is fitted to the measured shifts of 27 sites. How well it ranks similar crystals hasn't been tested.", "Spin–orbit coupling is left out, which can move the gradients at and beside Sn. In our tests it moved some heavy elements' by next to nothing, and Bi's in Bi₂Se₃ by over half."], "values": {"sites": {"Sn1": {"isomer_shift_mm_per_s": 1.88, "quadrupole_splitting_mm_per_s": -1.41, "Vzz_1e21_V_per_m2": 16.3, "asymmetry": 0.52, "Vzz_axis": "along a"}, "Sn2": {"isomer_shift_mm_per_s": 1.98, "quadrupole_splitting_mm_per_s": 1.29, "Vzz_1e21_V_per_m2": -15.4, "asymmetry": 0.24, "Vzz_axis": "along b"}, "Sn3": {"isomer_shift_mm_per_s": 1.9, "quadrupole_splitting_mm_per_s": -1.29, "Vzz_1e21_V_per_m2": 15.1, "asymmetry": 0.43, "Vzz_axis": "at 63° to its shortest bond (to Cu)"}}, "mean_isomer_shift_mm_per_s": 1.92}, "structure": {"cell": {"a": 11.809, "b": 4.678, "c": 15.536, "beta": 110.11}, "sites": [["La", "4i", 0.0341, 0, 0.3876], ["La", "4i", 0.0955, 0, 0.9198], ["La", "4i", 0.2461, 0, 0.2317], ["Cu", "4i", 0.2652, 0, 0.604], ["Sn", "4i", 0.3489, 0, 0.4552], ["Sn", "4i", 0.3725, 0, 0.9228], ["Sn", "4i", 0.4609, 0, 0.7603]], "relaxed_in": "r²SCAN", "starting_structure": "a calculated one from the Alexandria database"}, "ground_state": {"method": "r²SCAN", "program": "dft", "energy_above_hull_meV_per_atom": 33, "magnetic_order": "none"}, "notes_on_the_results": {"notes": ["By Löwdin's projections, Sn1's valence shell holds 1.44 s and 3.13 p electrons, of which the p orbital along the axis of Vzz holds 0.90 electrons, and the two across it 1.11 each on average; Sn2's valence shell holds 1.37 s and 2.95 p electrons, of which the p orbital along the axis of Vzz holds 1.10 electrons, and the two across it 0.92 each on average; Sn3's valence shell holds 1.38 s and 3.09 p electrons, of which the p orbital along the axis of Vzz holds 0.88 electrons, and the two across it 1.10 each on average. These counts move charge from anions to cations, so they compare only between sites with like neighbours, and to about 0.03 electron. In our tests such counts followed large changes of a gradient, but not always those of about 10%. In a few test crystals an s electron was worth about +3.6 mm/s of shift, and a p electron −0.4."]}, "run_times": {"this_property": ["r²SCAN single point with electric field gradients, 2 runs (14 atoms): 19 s (288 k-points) and 44 s (540 k-points) on 16 vCPUs.", "r²SCAN single point (14 atoms, 288 k-points): 27 s on 16 vCPUs (AMD EPYC).", "Together these used 24 vCPU-minutes."]}}